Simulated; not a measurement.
{"step": "SiH3CH3* → CH3* + SiH3*", "face": "Mo₅Si₃(110)", "about": "Part of a network of reactions for the thermal atomic layer deposition of Mo5Si3 on itself. The slab was cut from the crystal at rev-vdW-DF2's lattice (a = 9.661, c = 4.905 Å), and is 6.8 Å thick, with its lowest 39% of atoms held and Si outermost. In rev-vdW-DF2 it had the lowest surface energy of 18 endings of 3 low-index faces that aren't polar, each in its smallest cell, at chemical potentials midway between those of the film's equilibria with its two neighbouring solids. In rev-vdW-DF2's tests of this slab with Cl, CO and an adatom, a finer k-mesh than the energies' moved an energy of adsorption by up to 0.01 eV (0.7%), a wider cell (where the site was the same) by 0.010 eV (0.5%), and more held layers by 0.11 eV (5.8%), where the percentages are of those energies' mean size.", "method": "Plane-wave PAW DFT in our DFT code. rev-vdW-DF2 made the structures and vibrations, from starts that learned potentials proposed, and r²SCAN+rVV10, optB88-vdW and RPBE are single points on those structures. optB88-vdW is close kin to rev-vdW-DF2, so their agreement shows little, and RPBE has no dispersion, so it binds large fragments too weakly. A star marks what is adsorbed. Each fragment is alone in its cell on a clean face, where a film that grows is crowded and rough. Energies are electronic, with no zero-point energy unless they say so. The slab is Mo30Si24, with its lowest 21 atoms held, in a cell of 1.01 nm² by 22.5 Å, with a dipole correction. Its k-mesh is 2×2 shifted for structures and 3×3 for energies, which are extrapolated from a Gaussian smearing of 0.2 eV. Each energy had a search for lower electronic states. rev-vdW-DF2's also tested for a magnet, and the other methods have spin only where it found one. Wavenumbers are with the slab held still, so by the reduced mass the stretch of a bond to one of its atoms is too low, by up to about half where that atom is much the lighter. Reactants and products are each at their lowest found, and apart, from runs that aren't among those timed here. For a metal complex that any cycle doses, a whole silane, H2, O2, O3 and N2O, that is only among the forms in which it lands from the gas. Free molecules and solids were relaxed in rev-vdW-DF2 too, in cells and meshes of their own, and each method has one cutoff for them and the slab. Atoms count as bonded within 1.22 times the sum of their covalent radii plus 0.1 Å, and hollows of different stacking aren't told apart.", "search": "The learned potential PET-MAD began 18 scans and 40 guesses with the bonds half made, and refined the lowest, which it also tried at 24 other places. Another learned potential climbed from 32 copies of the lowest tops. DFT tried 1 of the lowest paths, and a lower one may exist. Moves between sites and conformers are taken to be faster than the step. One calculator jumped between all these structures, which is the likely cause of any warning on its trajectory's energy.", "known_errors": ["Against 15 barriers of small molecules on Ru, Rh, Ir and NiAl, derived from measurements (three are those of functionals that match molecular beams, one of them RPBE), the mean absolute error was 0.41 eV (46% of the mean size) in rev-vdW-DF2, 0.50 (55%) in r²SCAN+rVV10, 0.35 (39%) in optB88-vdW and 0.16 (18%) in RPBE. On average rev-vdW-DF2 put the 7 from the gas 0.56 eV (77%) too low, the 5 splittings on the surface 0.29 eV (31%) too low and the 3 recombinations 0.28 eV (22%) too high. In rev-vdW-DF2, 29 differences between them of over 0.2 eV (0.87 on average) were 58% off, and 86% had the right sign. So rev-vdW-DF2 missed our pass mark (0.2 eV and 25%, with differences under 50% off and 85% right in sign). RPBE met it. Trends between faces are barely tested. No measured case had a halogen, a precursor or a large ligand, or was on Mo or a silicide.", "A random 162 steps were searched again on PET-MAD alone, about three times as hard and from another seed. In rev-vdW-DF2 its top was over 0.1 eV lower (about 14% of a typical barrier) in 24, and that much higher in 11. Only 10 of the lower ones were converged saddles that lead to the products, and those were at most 0.5 eV lower.", "As a test of the program alone, VASP made r²SCAN+rVV10 single points on the same structures for 1099 steps of smaller fragments without spin. Its barriers differed from our DFT code's by a mean 0.004 eV (0.6% of their mean size), and by at most 0.03."], "outcome": "The top is a saddle that was converged on DFT's forces, with a negative curvature along its mode. DFT relaxations from its two sides gave the structures before and after it. Those could stop at 0.05 eV/Å, so either may be a shelf and no true minimum.", "top_above_the_reactants_eV": {"rev-vdW-DF2": 1.77, "r²SCAN+rVV10": 1.87, "optB88-vdW": 1.85, "RPBE": 1.95, "range": "0.18 eV, 10% of their mean size (0.10 eV without RPBE)"}, "top_above_the_free_molecule_eV": {"rev-vdW-DF2": 0.52, "r²SCAN+rVV10": 0.49, "optB88-vdW": 0.7, "RPBE": 1.45, "range": "0.96 eV, 122% of their mean size (0.21 eV without RPBE)", "signs": "agree"}, "reaction_energy_eV": {"rev-vdW-DF2": -0.2, "r²SCAN+rVV10": -0.17, "optB88-vdW": -0.23, "RPBE": -0.05, "range": "0.18 eV, 111% of their mean size (0.06 eV without RPBE)", "signs": "agree"}, "rates": {"about": "By transition-state theory, at kT/h over the highest in free energy of the top and the two sides, with no tunnelling, diffusion or count of equivalent paths. Where two fragments meet, a constant is per site, and is to be multiplied by both coverages. The adsorbate's atoms vibrate harmonically on a rigid slab, with imaginary modes and those under 50 cm⁻¹ raised to that, which understates the entropy of what is loosely bound.", "°C": [200, 300, 400], "forward": {"rev-vdW-DF2_zero_point_change_to_the_top_eV": -0.06, "rev-vdW-DF2_prefactor_over_the_top_at_300_°C_per_s": "2.4e+12", "log10_rate_constant_per_s": {"rev-vdW-DF2": [-5.9, -2.7, -0.4], "r²SCAN+rVV10": [-7.0, -3.6, -1.2], "optB88-vdW": [-6.7, -3.4, -1.0], "RPBE": [-7.8, -4.3, -1.8], "range": [1.9, 1.6, 1.4], "range_without_RPBE": [1.1, 0.9, 0.8]}}, "backward": {"rev-vdW-DF2_zero_point_change_to_the_top_eV": -0.04, "rev-vdW-DF2_prefactor_over_the_top_at_300_°C_per_s": "8.1e+12", "log10_rate_constant_per_s": {"rev-vdW-DF2": [-7.8, -4.1, -1.6], "r²SCAN+rVV10": [-8.5, -4.7, -2.1], "optB88-vdW": [-8.9, -5.0, -2.3], "RPBE": [-8.0, -4.4, -1.8], "range": [1.1, 0.9, 0.7], "range_without_RPBE": [1.1, 0.9, 0.7]}}, "from_the_gas": {"about": "Of an ideal gas that is trapped at every collision, and then either leaves or takes this step, on 15 sites a nm².", "collisions_per_site_and_s_at_10_Pa": [12000.0, 11000.0, 10000.0], "log10_chance_per_collision": {"rev-vdW-DF2": [-9.5, -8.5, -7.8], "r²SCAN+rVV10": [-9.2, -8.2, -7.5], "optB88-vdW": [-11.5, -10.1, -9.2], "RPBE": [-19.5, -16.8, -14.8], "range": [10.3, 8.6, 7.3], "range_without_RPBE": [2.3, 1.9, 1.7]}}}, "in_rev-vdW-DF2": {"apart": {"SiH3CH3*": "Si to 2 Mo; H to 1 Mo (×2)", "CH3*": "C to 2 Mo; H to 1 Mo", "SiH3*": "Si to 2 Mo; H to 1 Mo"}, "along_the_path": {"before": {"eV_against_the_top_on_the_structures_mesh": -1.66, "parting_C1–Si5_Å": 1.88, "bonded": "Si to 2 Mo; H to 1 Mo (×2)"}, "top": {"eV_against_the_top_on_the_structures_mesh": 0.0, "parting_C1–Si5_Å": 2.32, "bonded": "C to 1 Si; Si to 2 Mo and 1 Si; H to 1 Mo (×2)"}, "after": {"eV_against_the_top_on_the_structures_mesh": -0.16, "parting_C1–Si5_Å": 2.86, "bonded": "C to 1 Si; Si to 2 Mo; H to 1 Mo (×2)"}}, "at_the_top": {"bonds_to_the_slab_Å": {"C1–Si(s)": [2.14], "Si5–Mo(s)": [2.38, 2.49], "Si5–Si(s)": [2.65], "H7–Mo(s)": [1.8], "H8–Mo(s)": [1.77]}, "own_bonds_Å": {"C1–H2": 1.11, "C1–H3": 1.1, "C1–H4": 1.1, "C1–Si5": 2.32, "Si5–H6": 1.49, "Si5–H7": 1.69, "Si5–H8": 1.78}, "bader_charge_e": -0.64, "bader_charges_e": {"C1": -0.68, "H2": 0.02, "H3": 0.05, "H4": 0.03, "Si5": 1.45, "H6": -0.61, "H7": -0.5, "H8": -0.38}, "work_function_eV": {"clean": 4.92, "with_it": 4.36}, "d_band_centre_of_the_bonded_atoms_when_clean_eV": -0.32, "largest_move_of_a_slab_atom_Å": 0.22, "wavenumbers_cm-1": "255i 82 146 155 226 313 365 450 549 605 638 688 750 855 1156 1183 1339 1395 1590 1664 2157 2873 2946 2976", "structure_Å": "C1 0.00 0.00 1.43; H2 0.29 0.88 2.04; H3 0.93 -0.58 1.34; H4 -0.71 -0.65 1.97; Si5 -1.79 1.41 1.02; H6 -1.92 1.42 2.50; H7 -1.45 3.07 0.93; H8 -3.56 1.35 0.78; Si(s) -0.23 0.13 -0.69; Mo(s) -1.15 2.95 -0.84; Mo(s) -3.14 0.84 -0.86"}}, "doubts": ["Some of these results are doubtful; see the notes after them."], "notes_on_the_results": {"doubts": ["On PET-MAD the molecule broke as it landed in 20 of 40 tries, so it probably also has a faster way to split than this one."]}, "run_times": ["a search for a fragment's poses with the learned potential PET-MAD (62 atoms): 266 s on 16 vCPUs (Intel Xeon).", "a search for a step's saddles with the learned potential PET-MAD (62 atoms): 1,328 s on 16 vCPUs (Intel Xeon).", "rev-vdW-DF2 search for a saddle and its ends in our DFT code, with the learned potential PET-MAD choosing the steps (62 atoms): 265 s on 16 vCPUs (AMD EPYC).", "rev-vdW-DF2 relaxation of a slab in our DFT code (54 atoms): 20 s on 16 vCPUs (AMD EPYC).", "rev-vdW-DF2 single point on a slab in our DFT code, with a search for lower electronic states, 3 runs (54 to 62 atoms): 14 to 301 s each on 16 vCPUs (AMD EPYC, Intel Xeon).", "r²SCAN+rVV10 single point on a slab in our DFT code, with a search for lower electronic states, 2 runs (54 to 62 atoms): 105 to 172 s each on 16 vCPUs (Intel Xeon).", "optB88-vdW single point on a slab in our DFT code, with a search for lower electronic states, 2 runs (54 to 62 atoms): 19 to 26 s each on 16 vCPUs (AMD EPYC).", "RPBE single point on a slab in our DFT code, with a search for lower electronic states, 2 runs (54 to 62 atoms): 16 to 25 s each on 16 vCPUs (AMD EPYC, Intel Xeon).", "searches for saddles and their ends with a learned potential, and not DFT (62 atoms): 31 s on one shared H100.", "rev-vdW-DF2 force constants of an adsorbate by finite differences in our DFT code, 2 runs (62 atoms): 162 to 494 s each on 16 vCPUs (AMD EPYC, Intel Xeon)."]}